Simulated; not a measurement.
{"formula": "MoSeS", "space_group": "P-3m1", "property": "point defect", "of": {"defect": "S vacancy"}, "method": {"name": "DD-RSH-CAM supercell at one k-point, with the atoms held where r²SCAN+rVV10 left them after a search in PBEsol, and corrected for its size", "program": "VASP 6.6.1, with our DFT code for the band gap and the permittivities, and pydefect 0.10.1 for the correction", "known_error": "Seven anion vacancies' levels were 0.2 eV from measured ones on average."}, "notes": ["Charges from +2 to −2 were calculated, in a supercell of 54 atoms whose images lie 9.7 Å apart. There, at one mean-value k-point, away from Γ, VASP relaxed nine defect structures with PBEsol, and then, with r²SCAN+rVV10, the best at each charge that the defect held. A relaxation stops, often at its first step in the second functional, once it is predicted to gain under 4 meV more in the first or 8 meV in the second, and that gain is counted. One that runs out of steps may have up to 50 meV left. The size correction (after Kumagai and Oba) uses a static permittivity of 6.3 to 15.8 by axis.", "VASP then ran DD-RSH-CAM on three of the defect's structures and on the perfect cell, with the atoms held. Those are the states that were stable in r²SCAN or might become so, and the hybrid hasn't tested any other charge. The valence-band top is the perfect cell's highest level, moved by r²SCAN's step from its k-point to the true top, and the gap of 1.2 eV is DD-RSH-CAM's by our DFT code. DD-RSH-CAM's share of exact exchange falls from 100% at short range to 8% at long range, which is the inverse of the crystal's electronic permittivity, and is half way between at 0.4 Å. Where a band edge is made of d levels whose shell isn't full, DD-RSH-CAM's gap can be far too wide: by 1 to 3 eV in the monoxides from MnO to NiO (Liu et al., 2020, J. Phys.: Condens. Matter 32, 015502). In our tests it is 0.7 eV too wide in TiO₂, whose shell is empty, and in LiCoO₂, whose cobalt has no moment, it is 6.5 eV where HSE06 gives 4.2."], "caution": "The crystal's structure or ground state is in some doubt; see the notes after the results.", "structure": {"cell": {"a": 3.238, "c": 12.775}, "sites": [["Mo", "2d", "1/3", "2/3", 0.2401], ["Se", "2d", "1/3", "2/3", 0.6276], ["S", "2d", "1/3", "2/3", 0.8791]], "relaxed_in": "r²SCAN+rVV10", "starting_structure": "a calculated one from the Open Quantum Materials Database"}, "values": {"host_band_gap_eV": 1.24, "stable_charges": [0, -1], "transition_levels": [{"charges": "0/-1", "above_valence_band_eV": 0.86, "below_conduction_band_eV": 0.38}]}, "ground_state": {"method": "r²SCAN+rVV10", "program": "our DFT code", "energy_above_hull_meV_per_atom": 10, "magnetic_order": "none"}, "notes_on_the_results": {"notes": ["As the Fermi level rises through the gap, the defect's charge goes from 0 to −1. (0/−1) lies 0.86 eV above the valence-band top and 0.38 eV below the conduction-band bottom. No positive state was found to be stable in the gap.", "Counting from the valence-band top, the study from r²SCAN+rVV10's energies, in HSE06's gap of 1.3 eV, has (0/−1) at 0.95 eV. That puts (0/−1) 0.31 eV below HSE06's conduction-band bottom.", "At a charge of 0, its 3 nearest Mo (at first 2.41 Å away) move by under 0.05 Å on average. At a charge of −1, with one unpaired electron and 83% of the atoms' spin on three Mo, its 3 nearest Mo (at first 2.41 Å away) move by under 0.05 Å on average.", "The remaining notes are on the crystal's structure and ground state.", "At its size, the gap in r²SCAN+rVV10 is typically 20 to 40% too narrow, by our tests, and can be under half the real one."]}, "run_times": {"this_property": ["Our DFT code, r²SCAN DFPT permittivity and Born charges with their ground state (6 atoms, 225 k-points, further k-points of its own for the field's response): 11 s on 16 vCPUs (AMD EPYC).", "Our DFT code, RPA@r²SCAN dielectric matrix at one q-point with its ground state (6 atoms, 9 k-points, 1,041 empty bands, 150 eV screening cutoff): 19 s on 16 vCPUs (Intel Xeon).", "Our DFT code, DD-RSH-CAM single point, 2 runs (6 atoms, 225 k-points): 33 to 36 s each on 16 vCPUs (AMD EPYC).", "Our DFT code, DD-RSH-CAM's screened stand-in single point with band energies (6 atoms, 225 k-points, bands at 1 k-point): 36 s on 16 vCPUs (AMD EPYC).", "Our DFT code, r²SCAN single point, 2 runs (6 atoms): 5 s (98 k-points) and 9 s (432 k-points) on 4 vCPUs.", "Our DFT code, r²SCAN single point with band energies, 3 runs (6 atoms, 225 k-points): from 5 s (bands at 21 k-points) to 13 s (bands at 179 k-points) on 4 vCPUs (AMD EPYC), summing to 26 s.", "Our DFT code, HSE06 single point with band energies (6 atoms, 225 k-points, bands at 1 k-point): 59 s on 16 vCPUs (AMD EPYC).", "Our DFT code, HSE06 single point (6 atoms, 225 k-points): 38 s on 16 vCPUs (AMD EPYC).", "Our DFT code, r²SCAN single point with band energies (6 atoms, 225 k-points, bands at 4 k-points): 6 s on 4 vCPUs (AMD EPYC).", "Our DFT code, r²SCAN DFPT Γ-point phonons, permittivity and Born charges with their ground state (6 atoms, 225 k-points, further k-points of its own for the field's response): 25 s on 16 vCPUs (AMD EPYC).", "pydefect, finite-size charge corrections, 11 runs: 2 to 3 s each on 4 vCPUs, summing to 27 s.", "Its runs, timed or not, include those on the perfect crystal, and the semilocal search for the defect's structures."]}}